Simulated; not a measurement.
{"formula": "LuMnSi", "space_group": "Pnma", "property": "magnetocrystalline anisotropy and orbital moments", "method": {"name": "r²SCAN with spin–orbit coupling, in the projected form, by second variation, summed by tetrahedra, without the spins' canting", "program": "dft", "known_error": "On 20 ferromagnetic metals in our tests, given their measured structures and orders, it had the measured easy direction for 16 and the anisotropy constant within a factor of two for 10, but another order can reverse its sign. r²SCAN has no unique form for spins that can tilt. On 60 random magnets with small cells, in the DFT code but with smearing, older PAW data and coarser k-meshes, the spin–orbit part in its multicollinear form, which we trust less, differed from the projected form's by a median of 21%, and had the other sign for 6."}, "notes": ["These values belong to the calculated collinear order, which may well not be the real one, and another order would have others.", "In the calculated order, spins are opposed in all of the Mn–Mn pairs at 2.98 Å and in none at 4.02 Å. The real crystal's pattern can be another.", "The anisotropy is for 0 K, and includes the dipolar energy. We haven't tested the orbital moments against measurements.", "The remaining notes are on the crystal's structure and ground state.", "r²SCAN can give a metal moments that are too large, or that the real one lacks, and can choose the wrong order.", "r²SCAN's large moments on Mn made several metals' volumes over 5% too large in our tests."], "values": {"anisotropy_constant_MJ_per_m3": 0.85, "anisotropy_energy_meV_per_magnetic_atom": 0.28, "easy_axis": "c", "hard_axis": "b", "direction_is_clear_of_the_k_point_error": true, "orbital_moments_μB": {"spins along c": {"Lu": -0.017, "Mn": -0.001}, "spins along a": {"Lu": 0.001, "Mn": 0.009}}}, "structure": {"cell": {"a": 6.79, "b": 4.017, "c": 7.851}, "sites": [["Lu", "4c", 0.0223, 0.25, 0.1825], ["Mn", "4c", 0.1443, 0.25, 0.5633], ["Si", "4c", 0.2742, 0.25, 0.8816]], "relaxed_in": "r²SCAN", "starting_structure": "a measured one from the Crystallography Open Database"}, "ground_state": {"method": "r²SCAN", "program": "dft", "energy_above_hull_meV_per_atom": 0, "magnetic_order": "antiferromagnetic"}, "notes_on_the_results": {"notes": ["Spin–orbit coupling is added to the collinear state by second variation. In r²SCAN the spin moments within atomic spheres are Lu ±0.06, Mn ±3.49 μB.", "The easiest direction is c. Spins along a cost 0.283 meV per magnetic atom more, and along b, the hardest, 1.124. The barrier between the first two is K = 0.85 MJ/m³, to within about 0.03 from the k-points and how they are summed.", "In meV per magnetic atom, the energy along a less that along c is made of +0.269 from spin–orbit coupling in second variation with smearing, +0.005 from removing the smearing and +0.009 from the dipolar fields between the atoms (without a sample's shape). Half the change in each element's spin–orbit energy is Lu +0.313, Mn −0.044, Si −0.006. That splits what two elements cause together equally between them, and would add up to the first part if second order were exact.", "Orbital moments are means over a site's atoms, projected on orthogonalised (Löwdin) atomic orbitals, in second variation, and positive where parallel to the atom's spin.", "The dipolar part is summed over the spin density of the run without spin–orbit coupling. It leaves out each atom's field on itself, taking an atom to be all the points that lie nearest to it. With touching spheres as the atoms, it would be +0.006 meV per magnetic atom, in place of +0.009.", "In its projected form, r²SCAN sees the spin density only along the direction that is being tested, so a tilt of the spins away from that direction has no exchange field. Symmetry lets the spins cant when they lie along some of these directions. The projected form leaves out the energy of that canting, which can exceed the whole anisotropy, and reverse its sign.", "The finest k-mesh has 6,750 points. The directions' energies are summed on it by tetrahedra, which have no smearing but converge more slowly with the k-mesh. The density, the spin and orbital moments and the elements' shares have a Gaussian smearing of 0.1 eV. The PAW data and the cutoff, of 528 eV, are the defaults of the DFT code."]}, "run_times": {"this_property": ["r²SCAN single point (12 atoms, 250 k-points, spin-polarised): 83 s on 8 vCPUs (Intel Xeon).", "NumPy and SciPy, dipolar sum over the spin density: 10 s on 8 vCPUs (Intel Xeon).", "r²SCAN single point with force-theorem magnetic anisotropy, continued from the converged state, 2 runs (12 atoms, 250 k-points, spin-polarised): 13 min (2,000-point k-mesh for the non-self-consistent bands) and 27 min (6,750-point k-mesh for the non-self-consistent bands) on 8 vCPUs (Intel Xeon).", "Together these used 5.5 vCPU-hours."]}}